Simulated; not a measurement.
{"formula": "SrSiN2", "space_group": "P2_1/c", "property": "point defect", "of": {"defect": "S on N's site", "site": ["N", "4e", 0.2932, 0.0899, 0.9162]}, "method": {"name": "r²SCAN supercell at one k-point, searched from several starting structures in PBEsol, corrected for its size, and set against HSE06's band edges", "program": "VASP 6.6.1, with our DFT code for the band edges and the permittivity, and pydefect 0.10.1 for the correction", "known_error": "Twenty donors' levels were 0.15 eV from measured ones on average, but the seven deeper than 0.1 eV were 0.4 off and the worst 1.4; formation energies were 0.5 eV off for Schottky and Frenkel pairs, nearly all in halides, and a like calculation of neutral oxygen vacancies was 0.8 eV off."}, "notes": ["N₂ is taken as no richer than at 1000 K and 1 bar, and all else is at 0 K.", "The remaining notes are on the crystal's structure and ground state.", "The gap in r²SCAN is typically 20 to 30% too narrow, by our tests."], "caution": "Some of these results are doubtful; see the notes after them.", "values": {"host_band_gap_eV": 4.08, "stable_charges": [1, 0, -3], "further_charges_may_be_stable": true, "transition_levels": [{"charges": "+1/0", "above_valence_band_eV": 3.12, "below_conduction_band_eV": 0.95}, {"charges": "0/-3", "above_valence_band_eV": 3.95, "below_conduction_band_eV": 0.12}], "formation_energy_with_fermi_level_at_valence_band_top_eV": {"+1": 1.17, "0": 4.3, "-1": 8.33, "-2": 12.24, "-3": 16.15}, "formation_energy_with_fermi_level_in_mid_gap_eV": 3.21, "growth_for_these_energies": {"favours_the_defect": "most", "chemical_potentials_from_elements_at_0_K_eV": {"S": -4.1, "N": -2.23}, "in_equilibrium_with": ["solid Sr₂Si₅N₈ from the Materials Project", "solid SrS from the Materials Project", "solid SrSi from the Materials Project"]}, "unpaired_electrons": {"+1": 0, "0": 1, "-3": 0}, "capture_of_a_carrier": {"charge_before": 0, "captures": "hole", "zero_phonon_line_eV": 3.12, "relaxation_energy_eV": 1.63, "mean_phonon_energy_meV": 55, "huang_rhys_factor": 29.6, "classical_barrier_to_nonradiative_capture_eV": 0.34, "emission_peak_if_radiative_eV": 1.49, "emission_width_at_300_K_eV": 0.8}}, "structure": {"cell": {"a": 5.995, "b": 7.273, "c": 5.509, "beta": 113.49}, "sites": [["Sr", "4e", 0.1617, 0.0707, 0.3241], ["Si", "4e", 0.3926, 0.6413, 0.4343], ["N", "4e", 0.2819, 0.7274, 0.1188], ["N", "4e", 0.2932, 0.0899, 0.9162]], "relaxed_in": "r²SCAN", "starting_structure": "a measured one from the Crystallography Open Database"}, "ground_state": {"method": "r²SCAN", "program": "our DFT code", "energy_above_hull_meV_per_atom": 0, "magnetic_order": "none"}, "notes_on_the_results": {"notes": ["Charges from +1 to −3 were calculated, in a supercell of 64 atoms whose images lie 9.6 Å apart. There, at one mean-value k-point, away from Γ, VASP relaxed 16 defect structures with PBEsol, and then, with r²SCAN, the best at each charge that the defect held. A relaxation stops, often at its first step in the second functional, once it is predicted to gain under 4 meV more in the first or 8 meV in the second, and that gain is counted. One that runs out of steps may have up to 50 meV left. The size correction (after Kumagai and Oba) uses a static permittivity of 13.7 to 16.0 by axis. Of two sites it is on the one that is lowest at a charge of +1, by 0.36 eV in PBEsol. Its other charges were started only there, and on another site its levels may differ.", "Aligned by the mean electrostatic potential, HSE06's valence-band top lies 0.58 eV below r²SCAN's, and its conduction-band bottom 0.09 eV above r²SCAN's, whose gap is 3.41 eV with the supercell's settings. Unless it is said below, a deep level stays put while those edges move, so its depth changes by that edge's shift.", "The level (0/−3) takes more than one electron at once, but there the charge −1 lies 0.08 eV higher and −2 lies 0.04 eV higher, so near that a negative U isn't shown.", "At a charge of +1, it has 2 Si at 2.20 Å and 4 Sr at 2.70 to 3.06 Å, where N had 2 Si at 1.77 Å and 4 Sr at 2.58 to 3.04 Å, and lies 0.3 Å off the site. At a charge of 0, with one unpaired electron and 73% of the atoms' spin on one Si, one Sr and two N, it has 2 Si at 2.12 to 2.65 Å and 4 Sr at 2.63 to 3.00 Å, where N had 2 Si at 1.77 Å and 4 Sr at 2.58 to 3.04 Å, and lies 0.4 Å off the site. At a charge of −3, it has 1 Si at 2.10 Å and 4 Sr at 2.70 to 2.89 Å, where N had 2 Si at 1.77 Å and 4 Sr at 2.58 to 3.04 Å (of which 1 Si is now 2.93 Å away), and lies 0.8 Å off the site, and 2 N atoms have moved 0.7 to 0.9 Å off their sites.", "At a charge of −1 it or the atoms near it can rearrange, but the best such structure that was found misses being stable by 0.08 eV where it comes nearest: it has 2 Si at 2.10 to 2.81 Å and 4 Sr at 2.66 to 2.96 Å, where N had 2 Si at 1.77 Å and 4 Sr at 2.58 to 3.04 Å, and lies 0.7 Å off the site.", "At a charge of 0 the defect can capture a hole from the valence-band top, which frees 3.12 eV. The atoms then move, by 3.7 amu^½ Å in mass-weighted distance, and give 1.63 eV to phonons, so the emission peaks at 1.49 eV. Of that relaxation, 0.24 eV is the correction for the cell's size, mostly for the ions' polarisation beyond it. The motion and its forces are only those within the cell. By the forces that set off that motion, the phonons' mean energy is 55 meV, and so the Huang–Rhys factor is 30. That makes the band 0.71 eV wide at half its height in the cold, and 0.80 eV at 300 K. The two states' parabolas cross 0.34 eV up, which is the classical barrier to capture without light. Any error in HSE06's gap passes into these energies. Stiff modes rule the phonons' mean energy, so the Huang–Rhys factor is a lower bound. In our tests in GaN, this method's emission peaks were 0.15 to 0.9 eV too low.", "That near the conduction-band bottom, and at so high a charge, (0/−3) may not lie in the gap at all, given the error of the correction for the cell's size.", "By this method, the last electron at a charge of −3 is bound hardly more deeply, if at all, than one that traps itself in the perfect crystal, which gains perhaps 0.21 eV with its self-interaction avoided. So it may belong or pass to the host, and that charge may not be stable. Only the nearest neighbours are listed, so longer bonds may be left out. HSE06 often makes so wide a gap too narrow, by a few tenths of an eV or, in the widest, by over 2 eV, so levels may lie further from one edge or both than is given, and one just inside the true gap may be missed. The edges' error also passes into the formation energies of charged states, and of those with a shallow or localised carrier."]}, "run_times": {"this_property": ["Our DFT code, r²SCAN single point (16 atoms, 48 k-points): 7 s on 4 vCPUs (AMD EPYC).", "Our DFT code, HSE06 single point with band energies (16 atoms, 24 k-points, bands at 3 k-points): 47 s on 16 vCPUs (AMD EPYC).", "Our DFT code, r²SCAN single point with band energies (16 atoms, 90 k-points, bands at 4 k-points): 13 s on 4 vCPUs (AMD EPYC).", "Our DFT code, r²SCAN DFPT Γ-point phonons, permittivity and Born charges with their ground state (16 atoms, 48 k-points, further k-points of its own for the field's response): 28 s on 16 vCPUs (AMD EPYC).", "pydefect, finite-size charge corrections, 19 runs: 2 to 3 s each on 4 vCPUs, summing to 43 s.", "Its runs, timed or not, include those on the perfect crystal, and any on an element, but not those behind its hull of competing phases."]}}